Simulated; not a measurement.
{"formula": "Cs2PbF8", "space_group": "C2/m", "property": "spin–orbit splittings at the band edges", "method": {"name": "r²SCAN with spin–orbit coupling", "program": "dft", "known_error": "In our tests on 11 semiconductors with no atom heavier than tellurium, r²SCAN's split-off energies were typically 5% under the measured ones (in Carrier and Wei, arXiv:cond-mat/0403409), while its gaps are usually too narrow, and its spin splittings have had only one test against measurement (Sakano et al., arXiv:1205.3005)."}, "notes": ["The bands, and so the gap, were made self-consistent with spin–orbit coupling, with no atom moved.", "The crystal has an inversion, which with time reversal keeps every level twofold, so no band's spins are split.", "Coordinates of k are in the reciprocal axes of the conventional cell.", "The remaining notes are on the crystal's structure and ground state.", "The gap of a halide in r²SCAN is typically 25 to 35% too narrow, by our tests."], "values": {"r²SCAN_gap_without_the_coupling_eV": 3.13, "r²SCAN_gap_with_the_coupling_eV": 3.12, "valence_top_at": "zone-boundary point k = (0.5, 0.5, −0.5)", "conduction_bottom_at": "near k = (0.58, 0.08, −0.5)", "valence_spin_splitting_meV": 0, "valence_spin_splitting_coefficient_α_eV_Å": 0, "conduction_spin_splitting_meV": 0, "conduction_spin_splitting_coefficient_α_eV_Å": 0}, "structure": {"cell": {"a": 13.089, "b": 7.685, "c": 7.344, "beta": 122}, "sites": [["Cs", "4i", 0.2132, 0, 0.7803], ["Pb", "2a", 0, 0, 0], ["F", "4i", 0.0472, 0, 0.3185], ["F", "4i", 0.4889, 0, 0.896], ["F", "8j", 0.1309, 0.1848, 0.0608]], "relaxed_in": "r²SCAN", "starting_structure": "a calculated one from the Alexandria database"}, "ground_state": {"method": "r²SCAN", "program": "dft", "energy_above_hull_meV_per_atom": 60, "magnetic_order": "none"}, "notes_on_the_results": {"notes": ["Without the coupling, neither edge is a threefold level that lies clear of the other bands, so no split-off energy is given."]}, "run_times": {"this_property": ["r²SCAN+SOC single point with band energies (11 atoms, 3×3×3 k-mesh, with a search for the band edges over many further k-points): 16 s on 16 vCPUs (Intel Xeon)."]}}